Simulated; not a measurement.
{"formula": "Sr3Ga8Ti3O20", "space_group": "P-1", "property": "surface energy and band edges", "of": {"face": "(0 0 1)", "terminations": ["half a plane of SrGaO, with O at 0.23 Å beneath it as cut", "half a plane of SrGaO, with O at 1.06 Å beneath it as cut"]}, "method": {"name": "r²SCAN+U (U = 1.4 eV on Ti) on a slab", "program": "dft"}, "notes": ["The cut leaves half of one plane on each side, and a face that ends in a whole plane can have very different values.", "The cut breaks 7.2 Sr–O (2.49 to 3.13 Å), 6.2 Ga–O (1.82 to 1.85 Å) and 2.1 Ti–O (2.03 Å) bonds per nm², for the two new faces together.", "The slab's two sides differ, so its energy and stress are their means, and any pair of numbers is in the order of the terminations.", "The slab is bare and stoichiometric. A learned potential (PET-OMat) chose its cut and starting positions, from which r²SCAN+U relaxed it, with its middle held.", "The remaining notes are on the crystal's structure and ground state.", "The crystal's structure is within 0.1 Å of space group C2/m.", "r²SCAN+U can choose the wrong magnetic order, or give one to a crystal that really has none.", "A U can give moments to a compound with one d electron that really has none, as it does the metal SrVO₃, and VO₂, whose ions really pair.", "With a U, an order of the d orbitals can distort a crystal far more than it really does."], "caution": "Some of these results are doubtful; see the notes after them.", "values": {"mean_surface_energy_J_per_m2": null, "ionisation_energy_eV": null, "electron_affinity_eV": null}, "structure": {"cell": {"a": 5.132, "b": 9.773, "c": 9.831, "alpha": 73.65, "beta": 75.32, "gamma": 75.4}, "sites": [["Sr", "1a", 0, 0, 0], ["Sr", "2i", 0.2877, 0.7211, 0.7243], ["Ga", "2i", 0.1679, 0.5766, 0.1409], ["Ga", "2i", 0.1693, 0.1404, 0.5759], ["Ga", "2i", 0.3437, 0.0118, 0.2788], ["Ga", "2i", 0.3481, 0.2786, 0.0101], ["Ti", "1g", 0, 0.5, 0.5], ["Ti", "2i", 0.4932, 0.3651, 0.6353], ["O", "2i", 0.01, 0.7164, 0.997], ["O", "2i", 0.0144, 0.9956, 0.7155], ["O", "2i", 0.0954, 0.6943, 0.4563], ["O", "2i", 0.0985, 0.4612, 0.6951], ["O", "2i", 0.3543, 0.1245, 0.3956], ["O", "2i", 0.3554, 0.3958, 0.1235], ["O", "2i", 0.3893, 0.4371, 0.4297], ["O", "2i", 0.4211, 0.67, 0.1654], ["O", "2i", 0.4307, 0.1658, 0.6644], ["O", "2i", 0.4969, 0.9062, 0.9045]], "relaxed_in": "r²SCAN+U (U = 1.4 eV on Ti)", "starting_structure": "a calculated one from the Materials Project", "slab": {"atoms": 204, "thickness_A": 27.7, "surface_cell": {"a": 9.83, "b": 10.26, "gamma": 74.2}}}, "ground_state": {"method": "r²SCAN+U", "program": "dft", "energy_above_hull_meV_per_atom": 48, "magnetic_order": "antiferromagnetic", "kind_of_order_is_decided_in_this_method": false}, "notes_on_the_results": {"notes": ["Those differ slightly, which adds to the error of any difference between the runs, and can by itself fail a check.", "More than 3.5 Å below the face, neighbouring atoms move 0.6 Å against each other as the slab relaxes, so it may no longer be a piece of this crystal. So its figures are unreliable, and none is given as a value.", "In the slab's middle, the orbitals that have a U started from the crystal's own filling. Near its faces they went on from a thinner slab's, which had started from that too. The free atoms were slightly shaken. Some or all of the outer Ti ions ended in another filling than the crystal's. The outer ions' other fillings weren't searched, and one may lie lower.", "The remaining notes are on the crystal's structure and ground state.", "The crystal's relaxation began in space group C2/m with 34 atoms in the primitive cell, and didn't keep that symmetry.", "Against the structure on which the magnetic orders were first compared, the lowest one's relaxation strains the crystal by up to 1.2% and shifts atoms by up to 0.11 Å."], "on_the_method": {"known_error": "None applies, since it gives no value."}}, "run_times": {"this_property": ["The learned potential PET-OMat, first guess at the structure, which DFT may not use (68 atoms): 18 s on 4 vCPUs (AMD EPYC).", "The learned potential PET-OMat, screening and relaxations of candidate slabs, 6 runs: from 9 s (at most 96 atoms) to 10 min (at most 200 atoms, 6 faces) on 16 vCPUs (AMD EPYC), summing to 22 min.", "r²SCAN+U single point, 2 runs (204 atoms, 9 k-points, spin-polarised, cell with vacuum): 2.0 to 2.3 h each on 32 vCPUs (Intel Xeon).", "r²SCAN+U single point, 18 runs (spin-polarised): from 65 s (68 atoms, 36 k-points) to 79 min (204 atoms, 9 k-points, cell with vacuum) on 16 vCPUs, summing to 6.5 h.", "r²SCAN+U single point, 8 runs (spin-polarised, cell with vacuum): from 26 min (136 atoms, 36 k-points) to 2.4 h (204 atoms, 36 k-points) on 32 vCPUs, summing to 10 h.", "r²SCAN+U relaxation in a fixed cell, 9 runs (spin-polarised): from 9.5 min (68 atoms, 36 k-points, 16 steps) to 88 min (136 atoms, 9 k-points, cell with vacuum, 11 steps) on 16 vCPUs, summing to 6.0 h.", "r²SCAN+U relaxation in a fixed cell, 4 runs (spin-polarised, cell with vacuum): from 12 min (136 atoms, 16 k-points, 2 steps) to 62 min (204 atoms, 9 k-points, 10 steps) on 32 vCPUs, summing to 2.5 h.", "r²SCAN+U single point with band energies, 4 runs (spin-polarised): from 39 s (68 atoms, 12 k-points, bands at 1 k-point) to 46 min (204 atoms, 9 k-points, bands at 14 k-points, cell with vacuum) on 16 vCPUs, summing to 81 min.", "r²SCAN+U single point, with its SCF unconverged, 3 runs (204 atoms, 9 k-points, spin-polarised, cell with vacuum): 2.2 to 5.0 h each on 32 vCPUs (Intel Xeon), summing to 9.5 h.", "r²SCAN+U single point, out of memory, 2 runs (204 atoms, 9 k-points, spin-polarised, cell with vacuum): 43 s each on 32 vCPUs (Intel Xeon).", "r²SCAN+U single point, unfinished (204 atoms, 30 k-points, spin-polarised, cell with vacuum): 2.1 h on 32 vCPUs (Intel Xeon).", "HSE06 single point with band energies (68 atoms, 8 k-points, bands at 3 k-points, spin-polarised): 2.9 min on 32 vCPUs (AMD EPYC).", "Together these used 1153 vCPU-hours.", "These runs were for 9 cuts of its faces together."]}}